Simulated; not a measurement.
{"series": "Core levels of the hydrazines, as free molecules", "what_changes": "the alkyl groups", "about": "These values are gathered from the members' own records, and the series may have further members that aren't given here. A pair of members is compared in the methods that have both. The methods disagree on it if two put it in opposite orders, each by more than any stated margin, and it's otherwise too close to tell if one is within that margin. Signs are counted likewise. A percentage is null where the mean size is within the margin. Agreement between methods doesn't show that they're right.", "quantities": [{"quantity": "N 1s binding energy from the vacuum level, in eV", "methods_and_checks": ["Plane-wave PAW DFT in VASP 6.6.1, as the difference of total energies with and without a core hole, corrected on a surface for the hole's periodic images. Each functional takes the same structure, which r²SCAN+rVV10 in our DFT code relaxed, mostly from a learned potential's proposal. Each element's binding energies are tied to one measured line, so the functionals' agreement on their size shows little, and it's their changes between members that test them. The runs have a frozen core, and on our test molecules r²SCAN's 2p shifts of Al, Si, P and S were on average 6 to 7% larger than all-electron PySCF's, by up to 0.6 eV, and some metals' were off by as large a share or more. A small shift whose initial- and final-state parts nearly cancel can be off by a larger one. A member with unlike atoms of an element gives the sort that its note names. Unless the quantity names an element, that atom can be of another element from one member to the next, as the one that binds comes first. Outside metals each face has its own zero, its vacuum level, so a change of binding energy between faces includes that of their potentials, and spectra wouldn't show it as it stands. Members can differ in their site and coverage, and their own records have the known errors."], "members": [{"member": "N2H4", "note": "1s of N bonded to 2 H and N", "r²SCAN": 405.96, "HSE06": 405.99, "RPBE": 405.93, "PBEsol": 406.0}, {"member": "MeNHNH2", "note": "1s of N bonded to H, N and C", "r²SCAN": 405.71, "HSE06": 405.75, "RPBE": 405.67, "PBEsol": 405.8}, {"member": "Me2NNH2", "note": "1s of N bonded to N and 2 C", "r²SCAN": 405.56, "HSE06": 405.63, "RPBE": 405.53, "PBEsol": 405.72}, {"member": "tBuNHNH2", "note": "1s of N bonded to H, N and C", "r²SCAN": 405.13, "HSE06": 405.18, "RPBE": 405.07, "PBEsol": 405.23}], "agreement": {"margin": 0.1, "all methods": {"on_each_member's_sign": {"agree": 4, "disagree": 0}, "on_each_pair's_order": {"agree": 5, "disagree": 0, "too_close_to_tell": 1}}, "HSE06 against r²SCAN": {"on_each_member's_sign": {"agree": 4, "disagree": 0}, "on_each_pair's_order": {"agree": 6, "disagree": 0}, "mean_difference": 0.0475, "mean_absolute_difference_as_percent_of_the_mean_size": 0.0, "mean_absolute_difference_in_changes_between_members_as_percent_of_their_mean_size": 4.9}, "RPBE against r²SCAN": {"on_each_member's_sign": {"agree": 4, "disagree": 0}, "on_each_pair's_order": {"agree": 6, "disagree": 0}, "mean_difference": -0.04, "mean_absolute_difference_as_percent_of_the_mean_size": 0.0, "mean_absolute_difference_in_changes_between_members_as_percent_of_their_mean_size": 3.8}, "PBEsol against r²SCAN": {"on_each_member's_sign": {"agree": 4, "disagree": 0}, "on_each_pair's_order": {"agree": 5, "disagree": 0, "too_close_to_tell": 1}, "mean_difference": 0.0975, "mean_absolute_difference_as_percent_of_the_mean_size": 0.0, "mean_absolute_difference_in_changes_between_members_as_percent_of_their_mean_size": 14.0}}}, {"quantity": "C 1s binding energy from the vacuum level, in eV", "methods_and_checks": ["Plane-wave PAW DFT in VASP 6.6.1, as the difference of total energies with and without a core hole, corrected on a surface for the hole's periodic images. Each functional takes the same structure, which r²SCAN+rVV10 in our DFT code relaxed, mostly from a learned potential's proposal. Each element's binding energies are tied to one measured line, so the functionals' agreement on their size shows little, and it's their changes between members that test them. The runs have a frozen core, and on our test molecules r²SCAN's 2p shifts of Al, Si, P and S were on average 6 to 7% larger than all-electron PySCF's, by up to 0.6 eV, and some metals' were off by as large a share or more. A small shift whose initial- and final-state parts nearly cancel can be off by a larger one. A member with unlike atoms of an element gives the sort that its note names. Unless the quantity names an element, that atom can be of another element from one member to the next, as the one that binds comes first. Outside metals each face has its own zero, its vacuum level, so a change of binding energy between faces includes that of their potentials, and spectra wouldn't show it as it stands. Members can differ in their site and coverage, and their own records have the known errors."], "members": [{"member": "MeNHNH2", "note": "1s of C bonded to 3 H and N", "r²SCAN": 291.58, "HSE06": 291.61, "RPBE": 291.52, "PBEsol": 291.59}, {"member": "Me2NNH2", "note": "1s of C bonded to 3 H and N", "r²SCAN": 291.26, "HSE06": 291.28, "RPBE": 291.22, "PBEsol": 291.28}, {"member": "tBuNHNH2", "note": "1s of C bonded to 3 H and C", "r²SCAN": 290.21, "HSE06": 290.23, "RPBE": 290.18, "PBEsol": 290.25}], "agreement": {"margin": 0.1, "all methods": {"on_each_member's_sign": {"agree": 3, "disagree": 0}, "on_each_pair's_order": {"agree": 3, "disagree": 0}}, "HSE06 against r²SCAN": {"on_each_member's_sign": {"agree": 3, "disagree": 0}, "on_each_pair's_order": {"agree": 3, "disagree": 0}, "mean_difference": 0.0233, "mean_absolute_difference_as_percent_of_the_mean_size": 0.0, "mean_absolute_difference_in_changes_between_members_as_percent_of_their_mean_size": 0.7}, "RPBE against r²SCAN": {"on_each_member's_sign": {"agree": 3, "disagree": 0}, "on_each_pair's_order": {"agree": 3, "disagree": 0}, "mean_difference": -0.0433, "mean_absolute_difference_as_percent_of_the_mean_size": 0.0, "mean_absolute_difference_in_changes_between_members_as_percent_of_their_mean_size": 2.2}, "PBEsol against r²SCAN": {"on_each_member's_sign": {"agree": 3, "disagree": 0}, "on_each_pair's_order": {"agree": 3, "disagree": 0}, "mean_difference": 0.0233, "mean_absolute_difference_as_percent_of_the_mean_size": 0.0, "mean_absolute_difference_in_changes_between_members_as_percent_of_their_mean_size": 2.2}}}]}